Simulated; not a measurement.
{"material": "amorphous Ga₀.₇Y₀.₃O₁.₅ on GaN", "family": "amorphous insulators on GaN and silicon carbide", "design": {"channel": "GaN", "host": "Ga", "guest": "Y", "share": 0.3, "nitrogen": 0}, "what": "one cell of amorphous Ga₀.₇Y₀.₃O₁.₅", "formula": "Ga32Y14O69", "method": "Quenched from the melt with the learned potential PET-MAD, which also gave the vibrations, and relaxed with its cell in r²SCAN (our DFT code). The gap with vibrations is from one snapshot, so its difference from the gap at rest is noisy. A gap is at Γ. It passes over one filled level for every 20 anions, and up to as many empty ones that are spread over fewer than ten atoms. The optical permittivity is from r²SCAN in VASP.", "check_against_measurements": {"summary": "Barriers for holes were compared with 18 photoemission values from three groups, mostly of simple oxides on GaN. A change of insulator within one group's values was 0.63 eV off, against 1.03 eV for predicting no change, but among the metal oxides alone it was hardly better than predicting no change. Barriers for electrons failed the same check (1.6 eV off, no better than no change), and oxynitrides, the interface's own dipole and the other properties are unchecked.", "properties": {"barrier for holes": {"bar": "missed, with an error in a change of 0.63 eV, where 0.5 was allowed and predicting no change gives 1.03", "least_change_taken_as_resolved": "0.65 eV"}}, "failed": {"barrier for electrons": "an error in a change of 1.63 eV, against a bar of 0.50 and 1.60 for predicting no change"}}, "known_limit": "Against 12 measured cases on GaN and SiC, ten of this method's conduction edges were within about 0.8 eV, as often high as low. MgO's was about 3 eV too low, and that of an oxide of Al and Ti 1.5 eV too high. So a change in the barrier for electrons between insulators was no better than predicting none.", "caveats": ["By our own rule, a cell is partly crystallised if its cations' strongest Bragg peak is over half a perfect crystal's. Glassy ones have 0.15 to 0.4 of it, and some lie between.", "The hybrid's gaps of these glasses can miss those of real films by about 2 eV either way. Silica's is 9.9 eV against a measured 8.9 (Afanas'ev and Stesmans, 2000), and MgO's barriers on GaN are 2.3 eV for holes and 0.1 for electrons, against a measured 1.2 and 2.8 (Supardan and colleagues, 2019)."], "quench_ps": 14.4, "partly_crystallised": false, "density_g_cm3": 4.984, "optical_permittivity_zz": 3.429, "gap_ev": {"r2scan": 3.277, "hse06": 4.374, "dielectric_dependent_pbe0": 5.512, "dielectric_dependent_pbe0_with_vibrations": 5.21}, "cations": {"Ga": {"anions_around": 4.406, "median_bond_angstrom": 1.879}, "Y": {"anions_around": 6.929, "median_bond_angstrom": 2.336}}, "largest_force_left_ev_angstrom": 0.044, "structure_from_learned_potential": {"lattice_angstrom": [[11.55, 0.0, 0.0], [0.0, 11.55, 0.0], [0.0, 0.0, 11.55]], "sites_fractional": [["O", 0.0103, 0.6603, 0.6597], ["O", 0.9871, 0.2504, 0.8307], ["O", 0.0766, 0.401, 0.0755], ["O", 0.3611, 0.0329, 0.0754], ["Ga", 0.42, 0.3109, 0.3141], ["O", 0.5904, 0.0309, 0.749], ["O", 0.446, 0.2839, 0.677], ["Ga", 0.8477, 0.8519, 0.9592], ["Y", 0.1912, 0.6873, 0.334], ["Ga", 0.6399, 0.1778, 0.4596], ["O", 0.2299, 0.0024, 0.8586], ["Ga", 0.8535, 0.276, 0.9095], ["Ga", 0.7392, 0.1038, 0.7484], ["O", 0.7109, 0.9257, 0.0293], ["Ga", 0.4851, 0.0096, 0.6302], ["O", 0.7359, 0.6415, 0.0805], ["Ga", 0.8574, 0.6605, 0.7096], ["Y", 0.2754, 0.5385, 0.7971], ["Ga", 0.1961, 0.9343, 0.4276], ["Ga", 0.3036, 0.4387, 0.5401], ["O", 0.7696, 0.745, 0.6012], ["O", 0.9665, 0.1711, 0.4449], ["O", 0.117, 0.954, 0.065], ["O", 0.4026, 0.5369, 0.647], ["Ga", 0.4311, 0.7949, 0.2753], ["Ga", 0.1236, 0.1985, 0.4036], ["O", 0.7583, 0.0677, 0.4387], ["O", 0.9063, 0.2043, 0.0511], ["O", 0.0092, 0.4028, 0.5977], ["O", 0.1493, 0.1009, 0.2696], ["O", 0.3587, 0.408, 0.913], ["Ga", 0.3013, 0.226, 0.6314], ["O", 0.1347, 0.0495, 0.5153], ["Y", 0.8564, 0.3283, 0.5135], ["Y", 0.9106, 0.3626, 0.1637], ["O", 0.0032, 0.6365, 0.9715], ["Y", 0.6974, 0.5434, 0.8933], ["Ga", 0.0557, 0.971, 0.2064], ["O", 0.0599, 0.3306, 0.31], ["O", 0.5313, 0.567, 0.0181], ["O", 0.8097, 0.7447, 0.8457], ["O", 0.8625, 0.4296, 0.956], ["O", 0.2034, 0.1896, 0.0246], ["O", 0.1639, 0.1823, 0.7196], ["Ga", 0.0576, 0.5465, 0.5489], ["Y", 0.6589, 0.8364, 0.7303], ["O", 0.3496, 0.9154, 0.3831], ["O", 0.5419, 0.9152, 0.2575], ["O", 0.8892, 0.8071, 0.1108], ["O", 0.3012, 0.322, 0.196], ["Y", 0.5475, 0.0282, 0.0057], ["Y", 0.9247, 0.03, 0.5837], ["Ga", 0.4888, 0.5604, 0.3628], ["Y", 0.0621, 0.0987, 0.934], ["O", 0.6703, 0.3072, 0.542], ["Y", 0.3596, 0.4977, 0.0795], ["O", 0.5744, 0.2533, 0.3294], ["O", 0.783, 0.7221, 0.3485], ["O", 0.2254, 0.5457, 0.2152], ["O", 0.9281, 0.5495, 0.2047], ["Ga", 0.1597, 0.404, 0.2138], ["Ga", 0.1224, 0.7783, 0.6603], ["O", 0.815, 0.5155, 0.455], ["Ga", 0.9013, 0.6516, 0.0868], ["O", 0.7346, 0.1729, 0.8906], ["O", 0.563, 0.6757, 0.2462], ["O", 0.4693, 0.8539, 0.9702], ["O", 0.2113, 0.5613, 0.5058], ["O", 0.1015, 0.4658, 0.8198], ["O", 0.3374, 0.0614, 0.6414], ["O", 0.388, 0.1494, 0.2842], ["O", 0.501, 0.8517, 0.6191], ["O", 0.5785, 0.5944, 0.4945], ["Ga", 0.8626, 0.1196, 0.3314], ["Ga", 0.4779, 0.6997, 0.9345], ["Ga", 0.4589, 0.0244, 0.3471], ["Ga", 0.3134, 0.1148, 0.938], ["O", 0.8982, 0.0244, 0.2109], ["O", 0.0268, 0.6279, 0.4152], ["Ga", 0.2712, 0.1496, 0.1695], ["Y", 0.274, 0.8521, 0.0169], ["O", 0.2528, 0.2682, 0.4769], ["Ga", 0.1903, 0.0241, 0.6933], ["O", 0.0649, 0.923, 0.697], ["Ga", 0.892, 0.604, 0.3454], ["O", 0.3059, 0.7764, 0.183], ["O", 0.8095, 0.2666, 0.3001], ["O", 0.5746, 0.6802, 0.8126], ["Ga", 0.0844, 0.3324, 0.7282], ["Y", 0.7051, 0.8083, 0.1966], ["O", 0.4909, 0.4624, 0.2302], ["Ga", 0.0211, 0.4827, 0.9501], ["O", 0.5213, 0.0762, 0.4872], ["O", 0.3237, 0.6536, 0.956], ["Y", 0.3761, 0.7163, 0.5808], ["O", 0.4558, 0.1726, 0.9087], ["O", 0.7069, 0.4064, 0.1404], ["O", 0.6713, 0.1316, 0.1262], ["O", 0.0957, 0.8678, 0.3191], ["Ga", 0.8112, 0.0707, 0.0609], ["O", 0.2011, 0.7991, 0.5189], ["O", 0.8051, 0.9622, 0.7109], ["O", 0.4244, 0.4203, 0.436], ["Ga", 0.6197, 0.5445, 0.1515], ["Ga", 0.7235, 0.6514, 0.4835], ["Ga", 0.6712, 0.2681, 0.2075], ["O", 0.3831, 0.6805, 0.387], ["O", 0.2507, 0.7205, 0.7306], ["O", 0.7671, 0.5308, 0.7151], ["Y", 0.5752, 0.4419, 0.6336], ["O", 0.9053, 0.997, 0.9458], ["O", 0.8391, 0.184, 0.6487], ["O", 0.5969, 0.4013, 0.8205], ["O", 0.2376, 0.3809, 0.6746], ["Ga", 0.4646, 0.3157, 0.8369]]}, "structure_after_r2scan": {"lattice_angstrom": [[12.116, 0.142, 0.174], [0.142, 11.16, -0.265], [0.174, -0.265, 11.294]], "sites_fractional": [["O", 0.0027, 0.6738, 0.6561], ["O", 0.9995, 0.2051, 0.7885], ["O", 0.0665, 0.3924, 0.0664], ["O", 0.3506, 0.0205, 0.0755], ["Ga", 0.4278, 0.3154, 0.2963], ["O", 0.5799, 0.0411, 0.742], ["O", 0.4457, 0.2845, 0.682], ["Ga", 0.8391, 0.8387, 0.9593], ["Y", 0.1957, 0.6842, 0.3353], ["Ga", 0.6387, 0.1899, 0.4609], ["O", 0.2462, 0.9903, 0.8536], ["Ga", 0.8644, 0.2576, 0.8687], ["Ga", 0.7133, 0.1115, 0.7474], ["O", 0.7016, 0.9199, 0.0092], ["Ga", 0.4847, 0.0089, 0.6228], ["O", 0.7315, 0.6378, 0.0762], ["Ga", 0.8538, 0.6572, 0.7007], ["Y", 0.2677, 0.5381, 0.7985], ["Ga", 0.201, 0.9513, 0.427], ["Ga", 0.2943, 0.4394, 0.5253], ["O", 0.7563, 0.7397, 0.6074], ["O", 0.965, 0.1912, 0.4746], ["O", 0.12, 0.9318, 0.0649], ["O", 0.3884, 0.5495, 0.6443], ["Ga", 0.431, 0.7898, 0.2716], ["Ga", 0.1149, 0.2119, 0.4142], ["O", 0.7604, 0.0878, 0.4577], ["O", 0.9112, 0.1935, 0.0242], ["O", 0.0204, 0.4024, 0.5968], ["O", 0.1692, 0.0895, 0.2917], ["O", 0.3576, 0.413, 0.917], ["Ga", 0.3123, 0.2287, 0.6286], ["O", 0.1318, 0.0617, 0.5342], ["Y", 0.839, 0.3623, 0.5596], ["Y", 0.9127, 0.3458, 0.1585], ["O", 0.9819, 0.6372, 0.9676], ["Y", 0.7073, 0.5267, 0.8888], ["Ga", 0.0665, 0.9692, 0.2142], ["O", 0.0644, 0.3215, 0.2989], ["O", 0.5367, 0.5691, 0.0152], ["O", 0.7967, 0.7317, 0.8428], ["O", 0.8679, 0.4142, 0.9322], ["O", 0.1929, 0.1753, 0.0348], ["O", 0.2027, 0.1914, 0.7459], ["Ga", 0.0581, 0.5497, 0.5445], ["Y", 0.6521, 0.839, 0.7421], ["O", 0.3517, 0.9197, 0.3782], ["O", 0.5327, 0.9176, 0.2354], ["O", 0.8709, 0.8097, 0.1179], ["O", 0.3, 0.3201, 0.1928], ["Y", 0.5352, 0.0203, 0.0377], ["Y", 0.9382, 0.0684, 0.6342], ["Ga", 0.4902, 0.5596, 0.3675], ["Y", 0.0625, 0.0681, 0.9389], ["O", 0.6613, 0.325, 0.5491], ["Y", 0.3618, 0.5231, 0.0833], ["O", 0.5766, 0.2598, 0.3289], ["O", 0.7795, 0.7272, 0.3474], ["O", 0.2103, 0.5441, 0.2004], ["O", 0.9163, 0.542, 0.2037], ["Ga", 0.1577, 0.3932, 0.1944], ["Ga", 0.112, 0.7907, 0.6723], ["O", 0.8242, 0.5274, 0.4597], ["Ga", 0.8872, 0.6476, 0.0922], ["O", 0.734, 0.168, 0.901], ["O", 0.5669, 0.675, 0.2556], ["O", 0.4816, 0.8526, 0.945], ["O", 0.2054, 0.5681, 0.5016], ["O", 0.1045, 0.4565, 0.8238], ["O", 0.3397, 0.0553, 0.6197], ["O", 0.4048, 0.1507, 0.2644], ["O", 0.5006, 0.8455, 0.626], ["O", 0.5832, 0.585, 0.4916], ["Ga", 0.8714, 0.1296, 0.3567], ["Ga", 0.4907, 0.6897, 0.916], ["Ga", 0.4585, 0.0289, 0.3458], ["Ga", 0.309, 0.1166, 0.9378], ["O", 0.9306, 0.0381, 0.2356], ["O", 0.0301, 0.6308, 0.4086], ["Ga", 0.2718, 0.1455, 0.1765], ["Y", 0.2837, 0.8464, 0.0022], ["O", 0.2513, 0.2685, 0.4735], ["Ga", 0.2005, 0.0293, 0.6933], ["O", 0.0667, 0.9458, 0.7268], ["Ga", 0.8969, 0.6143, 0.3487], ["O", 0.3286, 0.7457, 0.1659], ["O", 0.8124, 0.2706, 0.3018], ["O", 0.5835, 0.651, 0.7883], ["Ga", 0.0998, 0.3239, 0.7222], ["Y", 0.6997, 0.8115, 0.1981], ["O", 0.4875, 0.4615, 0.2226], ["Ga", 0.0112, 0.4789, 0.9467], ["O", 0.5286, 0.0764, 0.4811], ["O", 0.3408, 0.6576, 0.9388], ["Y", 0.3603, 0.732, 0.5904], ["O", 0.4498, 0.171, 0.9287], ["O", 0.7087, 0.4034, 0.1358], ["O", 0.6794, 0.1211, 0.1335], ["O", 0.1161, 0.8626, 0.3195], ["Ga", 0.7943, 0.0774, 0.0223], ["O", 0.2002, 0.8211, 0.5345], ["O", 0.7967, 0.974, 0.706], ["O", 0.42, 0.4202, 0.432], ["Ga", 0.6189, 0.5413, 0.148], ["Ga", 0.7159, 0.6524, 0.4778], ["Ga", 0.6825, 0.2672, 0.214], ["O", 0.382, 0.6807, 0.3916], ["O", 0.23, 0.7268, 0.7446], ["O", 0.793, 0.5077, 0.7069], ["Y", 0.5527, 0.4557, 0.6451], ["O", 0.905, 0.9785, 0.9389], ["O", 0.8142, 0.2243, 0.6976], ["O", 0.5953, 0.391, 0.824], ["O", 0.2405, 0.3872, 0.6663], ["Ga", 0.466, 0.3108, 0.8477]]}, "run_times": ["r²SCAN and HSE06 on the channel's crystal in our DFT code (4 atoms): 11 s on 16 vCPUs (Intel Xeon).", "melt, quench and vibrations of the glass with PET-MAD, 6 runs (115 atoms): 2,493 to 2,581 s each on 4 vCPUs (AMD EPYC).", "r²SCAN relaxation of the glass in our DFT code, 6 runs (115 atoms): 159 to 598 s each on 16 vCPUs (AMD EPYC, Intel Xeon).", "levels of the glass in our DFT code, once with HSE06 and twice with dielectric-dependent PBE0, 6 runs (115 atoms): 374 to 650 s each on 16 vCPUs (AMD EPYC).", "melt and quench of the insulator on the channel with PET-MAD, 10 runs (302 atoms): 751 to 1,780 s each on 16 vCPUs (AMD EPYC, Intel Xeon).", "r²SCAN relaxation of the stack in our DFT code, 10 runs (392 atoms): 358 to 1,134 s each on 16 vCPUs (AMD EPYC, Intel Xeon)."]}